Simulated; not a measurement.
{"formula": "Sc2WAl3", "space_group": "P6_3/mmc", "property": "Bader charges", "method": {"name": "r²SCAN, with Bader's analysis of the density", "program": "our DFT code", "known_error": "In our tests on over 100 crystals, our DFT code's and VASP's mean charges of an element differed by 0.01 e in the median, and by about 0.3 e at most, in perchlorates, where our DFT code's match a calculation with all the electrons."}, "notes": ["A Bader charge is not an oxidation state: in a salt it's usually smaller, and in an alloy it also counts how the atoms share the space.", "Our own script averages the atoms' charges, and gives any maximum of the density on a bond between two like atoms of a non-metal or metalloid to those atoms.", "Electrons between the atoms, as in an electride, count as an atom's unless the density has a maximum there.", "The values leave out spin–orbit coupling."], "values": {"mean_charges_e": {"Sc": 1.49, "W": -3.79, "Al": 0.27}, "mean_basin_volumes_Å3": {"Sc": 12.1, "W": 37.2, "Al": 15.9}}, "structure": {"cell": {"a": 5.337, "c": 8.841}, "sites": [["Sc", "4f", "1/3", "2/3", 0.0424], ["W", "2a", 0, 0, 0], ["Al", "6h", 0.8352, 0.6704, 0.25]], "relaxed_in": "r²SCAN", "starting_structure": "a calculated one from the Alexandria database"}, "ground_state": {"method": "r²SCAN", "program": "our DFT code", "energy_above_hull_meV_per_atom": 79, "magnetic_order": "none"}, "run_times": {"this_property": ["Our DFT code, r²SCAN single point with Bader charges (12 atoms, 486 k-points): 27 s on 4 vCPUs (AMD EPYC)."]}}